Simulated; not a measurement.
{"title": "Electromigration: the electrons' wind on dissolved Cr as it jumps into a vacancy of Ru", "method": "Plane-wave PAW DFT, at 570 eV with a Fermi–Dirac smearing of 0.1 eV and no spin–orbit coupling, in a cell of 72 sites at the cold lattice. r²SCAN relaxed this named jump's ends, from shaken starts, and its path, by a nudged elastic band of five images, and searched its start and top for lower electronic states. Other routes through the crystal weren't searched here. On a spline through that band, and with no further relaxation, 17 images (half of them by symmetry) gave self-consistent Hamiltonians on 6×6×6 k-points, which the program projected on s, p and d orbitals on 2×2×2. The highest energy is that of a parabola through the top three. The wind is from our own script, and not from that program. It sets each Hamiltonian into the infinite crystal, solves for the scattered waves at the Fermi level (broadened by 0.06 eV) to all orders, fills them as a current would with one relaxation time for all, in both spins, and sums their work on the atom and its yielding neighbours. Between images it interpolates the Hamiltonians by a cubic, and takes more points of that wherever the force peaks. PBEsol and RPBE take the same path, scaled to each one's own volume of the crystal, and start from the same spin state. This is a jump in the bulk, whereas atoms in a thin line mostly move along its boundaries and faces.", "our tests": "From cells of 64 sites to ones of 108 or 125, r²SCAN's K changed by 1 to 11% for the own atoms of Al, Cu and Mo, by 9 µΩ·cm (over half of a value near zero) for Rh's, and by 40% for Ni in NiAl. From about 100 sites to twice as many, it changed by 7% for that jump and by 4% for one of Al in CuAl2. Twice as many images changed it by 2% or less for Mn in Cu and Nb in Al3Nb, by 3 and 12 µΩ·cm (17% and nearly all, of values near zero) for Ir in IrAl and Rh in RhSi, and by 6 to 48% for Co in Cu, Rh, Ir, W and Co2Si, whose electronic state seems to switch on the way. A band of 11 images changed it by at most 5% in five crooked jumps, and twice the broadening raised Mo's by 11%. On unrelaxed jumps in PBEsol, a rough second route through the program's own linear response gave the force at the top within about 15% in Cu and Al and 35% in Mo. The single relaxation time is untested, and matters most where electrons and holes nearly cancel.", "lab check": "This method missed its lab check. Against 14 firmly measured effective charges times resistivities, nearly all in noble or simple metals, the main method had the wrong sign in 1 (sodium, whose cold cell distorted), and erred by a factor of 1.7 on average, with a wrong sign counted as tenfold. Against 14 less certain ones it had the wrong sign in 4, and the factor was 3.3. In transition metals its sign was wrong in 3 of 4. Most measurements include the direct force, and laboratories differ severalfold. We found none for Ru, Mo, Rh, Ir, W or a compound.", "host": {"formula": "Ru", "structure": "hcp", "space group": "P6_3/mmc (194)", "a, b and c in r²SCAN, Å": [2.705, 2.705, 4.264]}, "jump": {"sites": "from the Ru site to another", "length, Å": 2.64, "in units of a, b and c": [0.33, 0.67, 0.5], "its path, in r²SCAN": "With its copies this jump leads through the whole crystal."}, "result": {"about": "K is the current's work over the whole jump, divided by the jump's length, the charge e and the current density. It's negative where the atom is pushed along the electrons' flow, towards the anode, and K over the metal's resistivity is the wind's part of this jump's effective charge Z*. The field's direct force isn't in it. An element's measured Z* combines all the jumps that carry it through the crystal, and a solute's also has the flow of vacancies around it.", "the wind's coefficient K, in µΩ·cm, for a current along the jump": {"r²SCAN": 79, "PBEsol": 135, "RPBE": 111}, "K with the Fermi level 0.05 eV lower and higher, in r²SCAN": [84, 73], "direction": "As calculated, with the current along the jump, the wind pushes it against the electrons' flow in each method, and their range is 52% of their mean. K's real sign may be the opposite, since this method often had the wrong sign against the few, uncertain measurements in transition metals. This record's doubts may reach the sign too.", "K for other currents, over the jump's length in their direction, in r²SCAN": {"along c": 80, "across c": 76}, "the size of its mean force at 10 MA/cm², in r²SCAN, eV/µm": 0.079, "the highest energy over the start, with no current, eV": {"r²SCAN": 1.31, "PBEsol": 1.59, "RPBE": 1.32}, "rates": {"about": "The common logarithm of (kT/h) exp(−E/kT), per second, for this jump once the vacancy is there, with the highest energy as E. The prefactor is assumed, so it may be a power of ten or two off. In our tests, larger cells changed such barriers by up to 7%, or by up to about 2.5 powers of ten at 105 °C.", "105 °C": {"r²SCAN": -4.6, "PBEsol": -8.3, "RPBE": -4.7}, "400 °C": {"r²SCAN": 3.3, "PBEsol": 1.2, "RPBE": 3.3}}}, "along the path, in r²SCAN": {"the atom's progress along the jump at each image, Å": [0.03, 0.18, 0.34, 0.5, 0.66, 0.82, 0.99, 1.15, 1.32, 1.49, 1.65, 1.82, 1.98, 2.15, 2.3, 2.46, 2.61], "energy at each image, eV": [0.0, 0.06, 0.2, 0.41, 0.66, 0.92, 1.13, 1.27, 1.32, 1.27, 1.13, 0.92, 0.66, 0.41, 0.2, 0.06, 0.0], "K in each stretch between images, µΩ·cm": [73, 79, 72, 65, 68, 85, 98, 102, 102, 99, 85, 68, 64, 73, 78, 74], "its nearest atoms in r²SCAN, Å": {"at the start": ["2 Ru at 2.63", "1 Ru at 2.64", "2 Ru at 2.65", "2 Ru at 2.66", "2 Ru at 2.69", "2 Ru at 2.72"], "at the top": ["4 Ru at 2.42"]}, "its moment at each image, μB": [2.2, 2.3, 2.4, 2.4, 2.4, 2.4, 2.4, 2.4, 2.4, 2.4, 2.4, 2.4, 2.4, 2.4, 2.4, 2.3, 2.2], "the whole defect's resistivity, µΩ·cm per at.%": {"by our script, with Ziman's formula, along the jump": {"at the start": 8.01, "at the middle image": 11.5}, "at the start, as a mean over directions": {"by that formula": 8.68, "by the program's own solver, in r²SCAN": 8.39}}}, "doubts": ["Some of these results are doubtful; see the notes after them."], "series": ["The electrons' wind on dissolved Cr in conductors for wiring", "The electrons' wind on atoms that jump 2.64 Å into a vacancy of Ru"], "structures, in r²SCAN": {"crystal": {"primitive vectors, Å": [[2.7045, 0.0, 0.0], [-1.3523, 2.3422, 0.0], [0.0, 0.0, 4.2635]], "atoms, Å": ["Ru 0 1.5615 1.0659", "Ru 1.3523 0.7807 3.1976"], "supercell, in primitive vectors": [[2, 4, 0], [-4, -2, 0], [0, 0, 3]]}, "the jump's two sites, Å": [[0.0, 1.5615, 1.0659], [0.0, 3.1229, 3.1976]], "the atom and its nearest at the start, from its first site": ["Cr 0 0.025 0.021", "Ru -1.34 -0.768 2.138", "Ru 1.34 -0.768 2.138", "Ru 0 1.551 -2.138", "Ru 1.317 2.32 0.008", "Ru -1.317 2.32 0.009", "Ru -1.343 -0.777 -2.127", "Ru 1.343 -0.777 -2.127", "Ru -2.688 0.011 0.013", "Ru 2.688 0.011 0.013", "Ru 1.344 -2.339 0", "Ru -1.345 -2.339 0", "Ru 2.689 1.562 2.132", "Ru -2.69 1.562 2.132", "Ru 2.696 1.563 -2.115", "Ru -2.696 1.563 -2.115", "Ru 0 -3.119 2.132", "Ru 0 -3.123 -2.121", "Ru 0 0.035 4.259", "Ru 0 -0.001 -4.256"], "the atom and its nearest at the top, from its first site": ["Cr 0 0.781 1.066", "Ru 1.392 2.41 -0.067", "Ru -1.392 -0.848 2.198", "Ru 1.392 -0.848 2.198", "Ru -1.392 2.409 -0.067", "Ru 2.658 1.546 2.126", "Ru -2.658 0.015 0.006", "Ru -2.658 1.546 2.126", "Ru 2.658 0.016 0.006", "Ru 0 0.018 4.252", "Ru 0 1.543 -2.12", "Ru 1.346 -2.333 0", "Ru -1.346 3.894 2.132", "Ru 1.346 3.895 2.132", "Ru -1.346 -2.333 0", "Ru 1.319 2.32 4.259", "Ru -1.319 -0.759 -2.127", "Ru 1.319 -0.758 -2.127", "Ru -1.32 2.32 4.259", "Ru 0 4.686 0.006", "Ru 0 -3.125 2.126"]}, "notes_on_the_results": {"doubts": ["In PBEsol the atom's moment changes by over 0.7 μB between two images, so the work there is rough.", "The functionals differ widely here. A magnetic defect's scattering depends on how near each puts its spin-split levels to the Fermi level, so the first one's value is no surer than the others'."]}, "run_times": ["r²SCAN relaxation of the perfect crystal (2 atoms): 9 s on 8 vCPUs (AMD EPYC).", "r²SCAN relaxations and nudged elastic band in the DFT code (71 atoms): 7,104 s on 16 vCPUs (Intel Xeon 6975P-C).", "r²SCAN single points along a jump, with their models in local orbitals, in the DFT code, in which at least one calculation stopped for want of memory (72 atoms): 175 s on 16 vCPUs (Intel Xeon).", "r²SCAN single points along a jump, with their models in local orbitals, in the DFT code (71 atoms): 627 s on one H100.", "PBEsol stresses of the perfect crystal, for its volume, in the DFT code (2 atoms): 14 s on 8 vCPUs (AMD EPYC).", "PBEsol single points along a jump, with their models in local orbitals, in the DFT code, in which at least one calculation stopped for want of memory (72 atoms): 405 s on 16 vCPUs (Intel Xeon).", "PBEsol single points along a jump, with their models in local orbitals, in the DFT code (71 atoms): 372 s on one H100.", "RPBE stresses of the perfect crystal, for its volume, in the DFT code (2 atoms): 15 s on 8 vCPUs (AMD EPYC).", "RPBE single points along a jump, with their models in local orbitals, in the DFT code, in which at least one calculation stopped for want of memory (72 atoms): 447 s on 16 vCPUs (Intel Xeon Platinum 8259CL).", "RPBE single points along a jump, with their models in local orbitals, in the DFT code (71 atoms): 349 s on one H100.", "r²SCAN residual resistivity in the DFT code, in which at least one calculation stopped for want of memory: 135 s on 16 vCPUs (Intel Xeon).", "r²SCAN residual resistivity in the DFT code (71 atoms): 50 s on one H100."]}